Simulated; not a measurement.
{"film": "amorphous In–Ga–Zn oxide (In:Ga:Zn = 4:2:3)", "defect": "one added H", "method": "Plane-wave PAW DFT in VASP 6.6.1, with the potentials In_d, Ga_d_GW, Zn, O and H, at 450 eV, in a periodic amorphous cell of about 72 metal atoms, made self-consistent at the one k-point (¼, ¼, ¼). Each run begins with a rough one in PBEsol, which in a charged cell gives a BRMIX warning, as it starts from neutral atoms. Every run is a single point at a structure that r²SCAN relaxed in our DFT code, in a cell that a learned potential had quenched. A defect's structure is a minimum from a search about one site. It needn't be the lowest there, nor its charge the stable one. The cell has one defect for about 100 O, and a uniform background cancels any charge. Its O are matched to the perfect film's by the least movement, which also names any vacant site, and a distance from the defect is from the nearest of that site and its H. The O K edge is the absorption of X-rays by one O's 1s electron, in the dipole approximation, as the mean of three polarisations. The cell is made self-consistent, without spin, with a whole 1s electron or half of one taken from that O and from the cell, in the meta-GGA r²SCAN or LAK. With that density held, the empty levels are found at four special k-points. A line's energy is its level, plus the cost in total energy of the whole hole in the same functional, plus one constant for each method, which puts crystalline ZnO's highest peak at 537.6 eV, the median of seven published spectra, which span 1.1 eV. Lines are Gaussians, 1 eV wide at half height, and there are no vibrations or excitations of a second electron. Everything is for 528 to 548 eV. The edge is where the cross-section first reaches 0.25 Mb, the mean energy is weighted by it, and a peak is a maximum that stands out by 3% of the highest. An initial-state shift is the depth of r²SCAN's 1s level with no hole, less the mean in the perfect cell. For that, the levels of the half of the atoms that lie furthest from the defect are aligned with the perfect cell's. The O is the hydroxyl's, or at a vacancy the one within 4 Å whose level the vacancy changes most, up or down. It's compared with the O at the same site of the perfect film. A film's spectrum would be the mean over all its O. The initial-state shifts aren't corrected for the charged defect's periodic images or background. In, Ga and Zn count as bonded to O within 2.65, 2.35 and 2.5 Å, and to H within 2.45, 2.2 and 2.25, and H to O within 1.3.", "film's_making": "The film is modelled by 6 cubic, periodic and stoichiometric cells of 168 atoms, with no surface and no hydrogen of their own. A learned potential cooled each from a melt, at 10 K/ps from 1,900 to 700 K, at no pressure. 2 more of this film's cells were dropped for beginning to crystallise. r²SCAN relaxed the cells to zero pressure, though a cube keeps a shear stress of about 1 GPa, and aged them: it put a vacancy (neutral, and +2) or a proton at each O, or a hydride beside each metal atom, relaxed, undid that and relaxed again, and kept any form that was over 0.04 eV lower with no O–O or metal–metal bond. A wider search can still find lower ones. A sputtered or ALD film isn't made so, and its structure may differ.", "known_errors": "At three sites in r²SCAN with a whole hole, a 3×3×3 mesh in place of the four k-points changed the cross-section by 1% on average, and moved the edge and peaks by at most 0.1 eV, though a faint peak can come or go. No larger cell was tried, and no second code has repeated a spectrum.", "lab_check": "Six measured peaks of crystalline β-Ga₂O₃, In₂O₃ and Mg(OH)₂ were compared with our nearest ones. On the scale that we had fixed beforehand, from the highest peaks of ZnO and MgO, r²SCAN's with a whole hole were 1.0 eV off on average, or 30% of the peaks' spacing, which misses our bar of 15%. That matched different peaks of MgO, so after seeing the spectra we set the scale here on ZnO alone. On it the miss is 0.5 eV (15%) with a whole hole in either functional, which is no fresh test. Half a hole does as well on the oxides, but gives no separate first peak in the hydroxide. The heights weren't checked, and we found no measured spectrum of a film like these or of a defect.", "series": "O K edges: added H atoms in amorphous In–Ga–Zn oxide (In:Ga:Zn = 4:2:3)", "cell": {"name": "cell 2, site 113", "atoms_with_no_defect": "In32 Ga16 Zn24 O96", "side_Å": 12.93, "film's_density_g/cm³": 6.04}, "charge": "+1", "hydrogen_is": "a hydroxyl", "atoms_within_4_Å_of_the_defect_or_described_below,_by_their_numbers_in_this_cell,_xyz_in_Å": "H 168: 0.00 0.00 0.00; O 109: -0.09 0.91 -0.40; O 87: 0.15 -1.69 0.67; O 113: -1.94 -1.14 -1.15; In 27: 1.77 1.82 0.42; In 14: -2.37 0.82 -0.79; O 136: 1.31 0.80 2.17; In 16: 0.65 0.74 -2.52; O 121: 1.45 -1.26 -1.96; Ga 44: 0.80 -2.54 -0.84; In 9: 1.71 -1.26 2.09; In 15: -1.96 -2.28 0.62; O 149: 2.49 1.29 -1.51; O 155: 3.16 -0.99 0.56; O 112: -1.46 1.76 -2.56; O 95: -3.03 1.52 0.99; Zn 48: -1.83 2.84 1.62; O 94: -0.51 -3.43 -1.80; In 26: 3.47 -0.81 -1.71; In 3: -1.56 -1.96 -3.07", "O": "atom 109", "is": "a hydroxyl's O", "neighbours_(and_how_many_O_each_metal_has)": "In at 2.23 Å (5 O), In at 2.26 Å (6 O), In at 2.31 Å (5 O); H at 0.995 Å", "from_the_defect_Å": 1.0, "in_the_perfect_film": "In at 2.08 Å (5 O), In at 2.11 Å (6 O), In at 2.15 Å (5 O)", "moved_from_there_Å": 0.45, "initial-state_shift_in_r²SCAN_eV": 0.96, "of_which_the_change_from_the_perfect_film_eV": 1.55, "absorption_in_the_perfect_film": {"cross-section_in_Mb_at_every_0.5_eV_from_528_eV": {"r²SCAN, whole hole": "0.00 0.00 0.00 0.01 0.03 0.08 0.21 0.49 0.85 1.12 0.97 0.60 0.48 0.55 0.58 0.58 0.52 0.50 0.52 0.54 0.57 0.62 0.67 0.69 0.63 0.52 0.44 0.42 0.38 0.35 0.37 0.42 0.43 0.44 0.45 0.44 0.40 0.36 0.37 0.39 0.38", "r²SCAN, half a hole": "0.00 0.00 0.01 0.02 0.06 0.14 0.28 0.48 0.82 1.17 1.06 0.77 0.68 0.66 0.68 0.65 0.61 0.62 0.63 0.63 0.65 0.72 0.80 0.84 0.75 0.64 0.58 0.52 0.44 0.43 0.46 0.48 0.51 0.53 0.52 0.48 0.44 0.44 0.45 0.44 0.43", "LAK, whole hole": "0.00 0.00 0.00 0.01 0.03 0.08 0.23 0.52 0.87 1.09 0.92 0.59 0.49 0.56 0.59 0.59 0.51 0.48 0.50 0.52 0.55 0.59 0.63 0.65 0.61 0.51 0.43 0.40 0.35 0.33 0.37 0.41 0.42 0.43 0.45 0.45 0.40 0.36 0.37 0.39 0.37"}, "peaks_in_eV_(and_Mb)": {"r²SCAN, whole hole": "532.6 (1.13), 535.3 (0.59), 539.4 (0.69), 544.9 (0.45)", "r²SCAN, half a hole": "532.6 (1.19), 539.4 (0.84), 544.7 (0.53)", "LAK, whole hole": "532.5 (1.09), 535.2 (0.60), 539.5 (0.65), 545.1 (0.45)"}, "edge_eV": {"r²SCAN, whole hole": 531.09, "r²SCAN, half a hole": 530.91, "LAK, whole hole": 531.05}, "mean_energy_eV": {"r²SCAN, whole hole": 538.44, "r²SCAN, half a hole": 538.49, "LAK, whole hole": 538.41}}, "absorption_with_the_defect": {"cross-section_in_Mb_at_every_0.5_eV_from_528_eV": {"r²SCAN, whole hole": "0.00 0.00 0.00 0.00 0.00 0.00 0.00 0.00 0.02 0.07 0.21 0.51 0.82 0.86 0.62 0.45 0.61 0.91 1.11 1.25 1.18 1.04 0.91 0.88 0.85 0.78 0.71 0.66 0.60 0.50 0.42 0.38 0.34 0.32 0.35 0.36 0.32 0.32 0.34 0.34 0.33", "r²SCAN, half a hole": "0.00 0.00 0.00 0.00 0.00 0.00 0.00 0.02 0.05 0.12 0.28 0.52 0.82 0.89 0.62 0.46 0.51 0.56 0.62 0.73 0.85 0.99 1.07 1.17 1.26 1.30 1.21 1.07 0.88 0.71 0.61 0.51 0.43 0.45 0.46 0.41 0.39 0.42 0.42 0.39 0.37", "LAK, whole hole": "0.00 0.00 0.00 0.00 0.00 0.00 0.00 0.00 0.01 0.05 0.17 0.46 0.79 0.87 0.66 0.48 0.61 0.95 1.15 1.25 1.16 1.01 0.86 0.81 0.79 0.73 0.67 0.64 0.62 0.54 0.44 0.38 0.35 0.32 0.35 0.36 0.33 0.32 0.34 0.34 0.33"}, "peaks_in_eV_(and_Mb)": {"r²SCAN, whole hole": "534.3 (0.89), 537.5 (1.25), 545.3 (0.36)", "r²SCAN, half a hole": "534.3 (0.91), 540.4 (1.31), 544.8 (0.47)", "LAK, whole hole": "534.3 (0.88), 537.5 (1.25), 545.3 (0.37)"}, "edge_eV": {"r²SCAN, whole hole": 533.09, "r²SCAN, half a hole": 532.93, "LAK, whole hole": 533.17}, "mean_energy_eV": {"r²SCAN, whole hole": 539.3, "r²SCAN, half a hole": 539.87, "LAK, whole hole": 539.32}}, "change_from_the_perfect_film_eV": {"edge": {"r²SCAN, whole hole": 2.0, "r²SCAN, half a hole": 2.01, "LAK, whole hole": 2.12}, "mean energy": {"r²SCAN, whole hole": 0.86, "r²SCAN, half a hole": 1.38, "LAK, whole hole": 0.91}}, "run_times": ["r²SCAN ground state, with core levels and field gradients, in VASP, 2 runs (168 to 169 atoms): 508 to 642 s each on 16 vCPUs (Intel Xeon).", "r²SCAN single point with a core hole, and its absorption at that density, in VASP, 2 runs (168 to 169 atoms): 2,088 to 2,363 s each on 16 vCPUs (AMD EPYC, Intel Xeon).", "r²SCAN single point with half a core hole, and its absorption at that density, in VASP, 2 runs (168 to 169 atoms): 2,284 to 2,387 s each on 16 vCPUs (AMD EPYC).", "LAK single point with a core hole, and its absorption at that density, in VASP, 2 runs (168 to 169 atoms): 2,340 to 3,058 s each on 16 vCPUs (AMD EPYC).", "LAK ground state, with core levels and field gradients, in VASP, 2 runs (168 to 169 atoms): 656 to 1,197 s each on 16 vCPUs (AMD EPYC, Intel Xeon)."]}